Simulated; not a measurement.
{"formula": "La2Pd6GeB", "space_group": "R-3m", "property": "Bader charges", "method": {"name": "r²SCAN, with Bader's analysis of the density", "program": "our DFT code", "known_error": "In our tests on over 100 crystals, our DFT code's and VASP's mean charges of an element differed by 0.01 e in the median, and by about 0.3 e at most, in perchlorates, where our DFT code's match a calculation with all the electrons."}, "notes": ["A Bader charge is not an oxidation state: in a salt it's usually smaller, and in an alloy it also counts how the atoms share the space.", "Our own script averages the atoms' charges, and gives any maximum of the density on a bond between two like atoms of a non-metal or metalloid to those atoms.", "Electrons between the atoms, as in an electride, count as an atom's unless the density has a maximum there."], "values": {"mean_charges_e": {"La": 1.62, "Pd": -0.54, "Ge": -0.17, "B": 0.15}, "mean_basin_volumes_Å3": {"La": 21.3, "Pd": 19.6, "Ge": 17.7, "B": 6.3}}, "structure": {"cell": {"a": 5.774, "c": 19.153}, "sites": [["La", "6c", 0, 0, 0.2742], ["Pd", "18h", 0.1631, 0.8369, 0.1037], ["Ge", "3a", 0, 0, 0], ["B", "3b", 0, 0, 0.5]], "relaxed_in": "r²SCAN", "starting_structure": "a calculated one from the Alexandria database"}, "ground_state": {"method": "r²SCAN", "program": "our DFT code", "energy_above_hull_meV_per_atom": 51, "magnetic_order": "none"}, "run_times": {"this_property": ["Our DFT code, r²SCAN single point with Bader charges (10 atoms, 675 k-points): 39 s on 4 vCPUs (AMD EPYC)."]}}